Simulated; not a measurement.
{"formula": "Ga4GeSb2Te", "space_group": "I-42m", "property": "quasiparticle band gap", "method": {"name": "G₀W₀ from r²SCAN, without phonons or spin–orbit coupling, but for the values that name the coupling", "program": "dft", "known_error": "In our tests on 16 semiconductors with heavy atoms, none an oxide, G₀W₀ from r²SCAN missed the measured band gap by 0.2 eV on average without spin–orbit coupling, and by 0.13 with it."}, "notes": ["For the gap with spin–orbit coupling, each band edge is moved as the coupling moves it in r²SCAN.", "The DFT code gives the quasiparticle levels, and our own scripts extrapolate them in plane waves and k-points and interpolate them onto a denser mesh of k-points.", "Coordinates of k are in the reciprocal axes of the conventional cell.", "The remaining notes are on the crystal's structure and ground state.", "The ground state's two gaps alone don't show whether spin–orbit coupling has inverted the bands."], "caution": "Some of these results are doubtful; see the notes after them.", "structure": {"cell": {"a": 6.022, "c": 12.047}, "sites": [["Ga", "8i", 0.228, 0.228, 0.1223], ["Ge", "2a", 0, 0, 0], ["Sb", "4d", 0, 0.5, 0.25], ["Te", "2b", 0, 0, 0.5]], "relaxed_in": "r²SCAN+rVV10", "starting_structure": "a calculated one, made by putting other elements into a structure from the Materials Project or the Crystallography Open Database and relaxing it with the learned potential PET-OMat"}, "values": {"band_gap_eV": 0.92, "gap_type": "direct, or nearly so", "valence_top_at": "Γ", "conduction_bottom_at": "Γ", "least_direct_gap_eV": 0.92, "numerical_error_eV": 0.07, "quasiparticle_weight_at_valence_top": 0.76, "quasiparticle_weight_at_conduction_bottom": 0.76, "gap_between_the_same_states_in_r²SCAN_eV": 0.57, "gap_between_the_same_states_with_bare_exchange_eV": 5.2, "band_gap_with_spin_orbit_eV": 0.72, "least_direct_gap_with_spin_orbit_eV": 0.72}, "ground_state": {"method": "r²SCAN+rVV10", "program": "dft", "energy_above_hull_meV_per_atom": 5, "band_gap_eV": 0.56, "band_gap_with_spin_orbit_eV": 0.37, "magnetic_order": "none"}, "notes_on_the_results": {"notes": ["G₀W₀ starts from r²SCAN without rVV10, whose gap on this structure is 0.57 eV.", "Other k-points, in another valley or along a flat band, lie so near an edge in energy that whether the gap is direct is too close to tell. Taken at face value, the conduction band is 0.03 eV higher at the zone-boundary point k = (0.5, 0.5, 0) than at Γ.", "On 75 k-points, with the screening and the empty bands cut off at 100 eV, G₀W₀'s gap is an unconverged 1.01 eV. Extrapolating the mesh, from 32 and 75 points, changes that by +0.04 eV. Extrapolating the basis, by runs with harder PAW files and cutoffs of up to 260 eV on a coarser mesh, and by a remainder that is fitted to higher cutoffs in small cells, changes it by −0.14 eV. The numerical error is about ±0.07 eV, mostly from the basis.", "With the coupling, r²SCAN's least direct gap is 0.38 eV. Its bands are taken not to be inverted, since the states on the gap's two sides don't exchange their weights on the elements."]}, "run_times": {"this_property": ["G₀W₀@r²SCAN quasiparticle energies with their ground state, 4 runs (8 atoms): from 10 s (4 k-points, 552 bands, 100 eV screening cutoff) to 53 s (32 k-points, 552 bands, 100 eV screening cutoff) on 4 vCPUs (Intel Xeon), summing to 2.5 min.", "G₀W₀@r²SCAN quasiparticle energies with their ground state, 2 runs (8 atoms): 28 s (75 k-points, 552 bands, 100 eV screening cutoff) and 54 s (4 k-points, 2,158 bands, 260 eV screening cutoff) on 16 vCPUs (AMD EPYC).", "r²SCAN+rVV10 single point with band energies (8 atoms, 5×5×5 k-mesh, bands at 11 k-points): 7 s on 4 vCPUs (AMD EPYC 9R45).", "r²SCAN single point, 2 runs (8 atoms): 8 s (75 k-points) and 9 s (200 k-points) on 4 vCPUs (Intel Xeon).", "r²SCAN single point with band energies, 3 runs (8 atoms): from 7 s (75 k-points, bands at 7 k-points) to 20 s (5×5×5 k-mesh, bands at 70 k-points) on 4 vCPUs (Intel Xeon), summing to 37 s.", "r²SCAN+SOC single point with band energies, 2 runs (8 atoms, 75 k-points): 35 s (bands at 7 k-points) and 41 s (with a search for the band edges over many further k-points) on 4 vCPUs (Intel Xeon).", "Together these used 41 vCPU-minutes."]}}